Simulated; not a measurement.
{"formula": "CaAgAu3", "space_group": "Cmcm", "property": "relaxed structure and formation energy", "method": {"name": "r²SCAN", "program": "dft", "known_error": "On alloys and other crystals with few anions or none in our tests, it missed measured formation enthalpies by 0.05 eV per atom and volumes by 1.5% on average. Its competing phases and elements may have used any of our builds. Put on one zero, their energies agreed within 0.13 meV per atom in nine of ten, but about one magnetic run in fifty ended in another state."}, "notes": ["A learned potential took the relaxation's first steps, and DFT finished it. No distortion of lower symmetry was looked for, except any that an order of spins or orbitals brings, so the crystal may be unstable against one.", "The values with spin–orbit coupling rest on a further run, with no atom moved. All the others leave it out.", "The hull is built from a list of measured and predicted phases of these elements, in the same method. Most of those were relaxed by a learned potential and then loosely by DFT, which in a few left the potential's cell as it was.", "In our tests the cohesive energies of 22 transition metals missed by 0.4 eV per atom on average, and a compound carries its elements' errors in proportion.", "The states at the Fermi level are averaged over about 0.1 eV.", "A label such as Au1 counts that element's sites, in the structure's order.", "The formation energy is relative to fcc Ca, fcc Ag and fcc Au.", "Our list of phases has no other structure of this formula, so none was compared."], "caution": "Some of these results are doubtful; see the notes after them.", "values": {"formation_energy_eV_per_atom": -0.433, "energy_above_hull_meV_per_atom": 66, "cohesive_energy_eV_per_atom": 3.48, "band_gap_eV": 0.0, "states_at_fermi_level_per_eV_per_atom": 0.27, "unenhanced_sommerfeld_coefficient_mJ_per_K2_per_mol_of_atoms": 0.64, "density_g_per_cm3": 11.71, "volume_Å3_per_atom": 20.95, "magnetic_order": "none", "formation_energy_with_spin_orbit_eV_per_atom": -0.432, "band_gap_with_spin_orbit_eV": 0.0, "states_at_fermi_level_with_spin_orbit_per_eV_per_atom": 0.27, "dimensions_of_bonding": 3, "is_polar": false, "nearest_neighbours_Å": {"Ag–Ag": 2.73, "Au–Au": 2.75, "Ca–Au": 2.95}, "neighbours": {"Ca": "12 Au (6 at 2.95 to 3.09 and 6 at 3.56 to 3.90 Å) and 4 Ag at 3.49 Å", "Ag": "2 Ag at 2.73 Å, 6 Au (4 at 2.79 and 2 at 2.83 Å) and 4 Ca at 3.49 Å [distorted icosahedron]", "Au1": "6 Au (2 at 2.75 and 4 at 3.11 Å), 2 Ag at 2.83 Å and 2 Ca at 2.95 Å", "Au2": "5 Au at 2.75 to 3.11 Å, 2 Ag at 2.79 Å and 4 Ca (2 at 3.09, 1 at 3.56 and 1 at 3.82 Å)"}, "lowest_mixture_of_other_formulas": [{"formula": "Ca2Au7", "space_group": "Cmcm", "share_of_atoms": 0.4, "formation_energy_eV_per_atom": -0.571, "structure_is_by_analogy": true}, {"formula": "CaAu2", "space_group": "Imma", "share_of_atoms": 0.333, "formation_energy_eV_per_atom": -0.763, "structure_is_from": "the Materials Project"}, {"formula": "Ag3Au", "space_group": "Pm-3m", "share_of_atoms": 0.267, "formation_energy_eV_per_atom": -0.059, "structure_is_from": "the Materials Project"}], "energy_above_that_mixture_meV_per_atom": 66}, "structure": {"cell": {"a": 5.611, "b": 13.665, "c": 5.464}, "sites": [["Ca", "4c", 0, 0.3848, 0.25], ["Ag", "4a", 0, 0, 0], ["Au", "4c", 0, 0.819, 0.25], ["Au", "8g", 0.2484, 0.6454, 0.25]], "relaxed_in": "r²SCAN", "before_relaxation": {"source": "a calculated one from the Alexandria database", "space_group": "Cmcm", "cell": {"a": 5.644, "b": 13.9, "c": 5.501}, "sites": [["Ca", "4c", 0, 0.3853, 0.25], ["Ag", "4a", 0, 0, 0], ["Au", "4c", 0, 0.8192, 0.25], ["Au", "8g", 0.2491, 0.6466, 0.25]]}}, "notes_on_the_results": {"notes": ["In a separate calculation of its elastic constants at 0 K, a strain lowered the structure's energy, so it came out mechanically unstable. These values are for it undistorted.", "No lower state came from starting with parallel spins.", "Its electrons could fill whole bands, but these overlap the next by at least 1.12 eV."]}, "run_times": {"relaxation_and_ground_state": ["The learned potential PET-MAD, first guess at the structure, which DFT may not use (10 atoms): 13 s on 4 vCPUs (AMD EPYC).", "r²SCAN single point, 5 runs (10 atoms): from 19 s (160 k-points, light settings) to 44 s (480 k-points) on 4 vCPUs (Intel Xeon), summing to 2.8 min.", "r²SCAN relaxation (10 atoms, 200 k-points, 5 steps): 14 s on 16 vCPUs (Intel Xeon).", "r²SCAN single point with band energies (10 atoms, 200 k-points, bands at 168 k-points): 11 s on 16 vCPUs (AMD EPYC).", "r²SCAN single point with density of states (10 atoms, 90 k-points, 720-point k-mesh for the density of states): 10 s on 16 vCPUs (Intel Xeon).", "r²SCAN+SOC single point with density of states (10 atoms, 90 k-points, 720-point k-mesh for the density of states): 21 s on 16 vCPUs (AMD EPYC).", "Together these used 27 vCPU-minutes."]}}